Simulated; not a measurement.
{"formula": "PdSb2O4", "space_group": "P4/ncc", "property": "band gap", "method": {"name": "HSE06, without phonons or spin–orbit coupling, but for the values that name the coupling", "program": "dft", "known_error": "We have no test on such crystals, and in our tests on nine compounds of Pd, Pt or Ir without moments, none an oxide, fluoride or chloride, HSE06 missed the measured gap by 0.3 eV on average, either way."}, "notes": ["HSE06's band edges were sought on its k-mesh, at points where the ground state's bands lie at or near their edges, and where its own levels pointed to a narrower gap. So a place that symmetry doesn't fix is usually taken from those bands, and is only rough.", "The change that spin–orbit coupling makes to the gap is from HSE06 made self-consistent with it.", "Coordinates of k are in the reciprocal axes of the conventional cell."], "values": {"band_gap_eV": 1.15, "gap_type": "indirect", "valence_top_at": "Γ", "conduction_bottom_at": "near k = (0, 0, 0.36)", "least_direct_gap_eV": 1.45, "least_direct_gap_at": "Γ", "band_gap_with_spin_orbit_eV": 1.16, "least_direct_gap_with_spin_orbit_eV": 1.47}, "structure": {"origin_choice": 2, "cell": {"a": 8.861, "c": 5.578}, "sites": [["Pd", "4c", 0.25, 0.25, 0.0701], ["Sb", "8f", 0.0745, 0.9255, 0.25], ["O", "16g", 0.0595, 0.1223, 0.0713]], "relaxed_in": "r²SCAN", "starting_structure": "a calculated one from the Open Quantum Materials Database"}, "ground_state": {"method": "r²SCAN", "program": "dft", "energy_above_hull_meV_per_atom": 125, "band_gap_eV": 0.0, "band_gap_with_spin_orbit_eV": 0.0, "magnetic_order": "none"}, "notes_on_the_results": {"notes": ["The structure was relaxed as a metal's, since r²SCAN leaves it no gap."]}, "run_times": {"this_property": ["HSE06 single point with band energies, 3 runs (28 atoms): from 19 s (8 k-points, bands at 2 k-points) to 68 s (45 k-points, bands at 4 k-points) on 16 vCPUs, summing to 1.9 min.", "r²SCAN+SOC single point with band energies (28 atoms, 72 k-points, with a search for the band edges over many further k-points): 19 s on 16 vCPUs (AMD EPYC).", "HSE06+SOC single point with band energies (28 atoms, 36 k-points, bands at 2 k-points): 23 min on 8 vCPUs (Intel Xeon).", "Together these used 3.6 vCPU-hours."]}}